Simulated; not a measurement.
{"formula": "Ti3Nb3Pt2", "space_group": "R32", "property": "plasma frequency and Fermi velocity", "method": {"name": "r²SCAN", "program": "The DFT code and BoltzTraP2 26.3.1", "known_error": "In our tests on 28 metals, its plasma frequencies missed the measured ones by 13% in the median and were mostly too high, most of all in the magnets Fe and FeSn, at 1.7 and 2.6 times the measured."}, "notes": ["BoltzTraP2 interpolated the bands from 462 irreducible k-points. The sums over the Fermi surface are at 300 K, without spin–orbit coupling. The plasma frequency is Drude's, unscreened. All electrons are taken to have one mean free path λ, which isn't calculated. Correlations that make electrons heavier are left out."], "values": {"plasma_frequency_eV": 3.48, "rms_fermi_velocity_1e5_m_per_s": 3.8, "resistivity_times_mean_free_path_1e-16_ohm_m2": 16.3, "lowest_plasma_frequency_eV": 3.48, "highest_plasma_frequency_eV": 3.49, "resistivity_times_mean_free_path_along_best_axis_1e-16_ohm_m2": 16.2, "resistivity_times_mean_free_path_along_worst_axis_1e-16_ohm_m2": 16.3}, "structure": {"cell": {"a": 7.197, "c": 8.837}, "sites": [["Ti", "9d", 0.2465, 0, 0], ["Nb", "9e", 0.7472, 0, 0.5], ["Pt", "6c", 0, 0, 0.2488]], "relaxed_in": "r²SCAN", "starting_structure": "a calculated one from the Open Quantum Materials Database"}, "ground_state": {"method": "r²SCAN", "program": "dft", "energy_above_hull_meV_per_atom": 0, "magnetic_order": "none"}, "notes_on_the_results": {"notes": ["The plasma frequency is 3.49 eV in the ab plane and 3.48 along c, with a root mean square of 3.48. On their own k-mesh, these sums have 0.53 states per eV and atom at the Fermi level.", "The resistivity times λ is 16.3 × 10⁻¹⁶ Ω m² in the ab plane and 16.2 along c, with a harmonic mean of 16.3."]}, "run_times": {"this_property": ["r²SCAN single point with band energies (8 atoms, 500 k-points, bands at 85 k-points): 24 s on 4 vCPUs (AMD EPYC).", "r²SCAN single point with band energies, 4 runs (8 atoms, 500 k-points): from 11 s (bands at 170 k-points) to 18 s (bands at 320 k-points) on 16 vCPUs (AMD EPYC), summing to 64 s.", "BoltzTraP2, band interpolation and Boltzmann transport, 3 runs (8 atoms, 6 bands): from 4 s (85 irreducible k-points) to 4 s (462 irreducible k-points) on 4 vCPUs (AMD EPYC), summing to 12 s.", "Together these used 19 vCPU-minutes."]}}